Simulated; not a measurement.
{"material": "amorphous Sn₇₃Ge₂₁Zr₆ oxide", "family": "amorphous oxide semiconductors", "design": {"base": "Sn", "second": "Zr", "second_percent": 6, "third": "Ge", "third_percent": 21, "fourth": null, "fourth_percent": 0}, "nominal_atomic_percent": {"Ge": 7.0, "O": 66.67, "Sn": 24.33, "Zr": 2.0}, "method": "One cell of this glass, which learned potentials quenched from the melt and DFT then relaxed. One cell's values scatter about the glass's. Springs kept the hot anions from pairing. So fast a quench leaves more disorder than a real glass has, and the composition may really crystallise or unmix. VASP then calculated the cells in r²SCAN+rVV10 at one k-point, without spin. A cell counts as relaxed if no force is over 0.15 eV/Å. A learned potential proposes how the ions follow a strain or a field, and directions in which it slides are pinned. That can leave one cell's modulus a fifth too high. The moduli are Voigt's averages, an upper bound. Neighbours are counted within 1.32 times the cation's usual distance to its three nearest anions, and their means are over the cations. The mean bond length averages each kind of bond's median. The formation energy is from the elements' crystals and molecules, whose runs had their own cutoff and k-meshes, with no correction. The electrons' responses are plain r²SCAN's. ε∞ is from our DFT code, by perturbation theory on a 3×3×3 mesh, with the cells as VASP had relaxed them. The ions' part of κ is VASP's, with Born charges from a finite field at one k-point. The spectrum is VASP's, of independent electrons on a 3×3×3 mesh, with the empty bands raised by HSE06's shift. Tauc's line is fitted where α is 30,000 to 200,000 per cm, and no gap is given where it ends well below the cells' lowest transitions. The index is at 633 nm, from our DFT code's ε∞, with that spectrum's dispersion.", "check_against_measurements": {"summary": "Against measurements on dense films and bulk glasses of oxides and oxynitrides, this method's mean error, and its root-mean-square error in a change, were: density 1% low and 5% (45 cases); Young's modulus 18% low and 21% (29 cases); index 1% high and 3% (34 cases); dielectric constant κ 3% low and 37% (76 cases); Tauc gap 13% low and 23% (31 cases, and 1 with no value). Over amorphous materials of all sorts, they were 1% high and 2% for 50 bond lengths, and 1% high and 13% for 53 coordination numbers. No formation energy or thermal conductivity was compared. Those cases had ε∞ from VASP's finite field at one k-point, so the index and κ with our DFT code's ε∞ haven't been compared with measurements.", "properties": {"density": {"bar": "met", "least_change_taken_as_resolved": "12%"}, "Young's modulus": {"bar": "missed, with an error in a change of 21% (23% among films), against a bar of 11% and 64% for predicting no change", "least_change_taken_as_resolved": "26%"}, "refractive index": {"bar": "missed, with an error in a change of 4.1% among films, against a bar of 3.5% and 19% for predicting no change", "least_change_taken_as_resolved": "7%"}, "dielectric constant κ": {"bar": "missed, with an error in a change of 37% (45% among films), against a bar of 15% and 90% for predicting no change", "least_change_taken_as_resolved": "57%"}, "mean bond length": {"bar": "missed, with an error in a change of 2.7% among films, against a bar of 2% and 22% for predicting no change", "least_change_taken_as_resolved": "4%"}, "mean coordination number": {"bar": "missed, with an error in a change of 13% (15% among films), against a bar of 10% and 69% for predicting no change", "least_change_taken_as_resolved": "17%"}}}, "atoms_in_the_cell": {"Ge": 7, "O": 66, "Sn": 24, "Zr": 2}, "density_g_per_cm3": 5.461, "youngs_modulus_gpa": 86.439, "mean_coordination": 5.273, "mean_bond_length_angstrom": 2.005, "formation_energy_ev_per_atom": -1.809, "static_dielectric_constant": 11.934, "refractive_index": 1.959, "bulk_modulus_gpa": 81.981, "shear_modulus_gpa": 32.637, "electronic_dielectric_constant": 3.693, "hse06_gap_between_levels_at_gamma_ev": 2.923, "failures": [], "structure_from_the_learned_potential": {"cubic_cell_side_angstrom": 11.207, "positions_angstrom": {"Ge": [[7.119, 7.096, 9.859], [5.648, 2.947, 5.401], [3.669, 5.139, 7.781], [5.497, 4.929, 0.335], [10.884, 1.941, 0.785], [3.908, 7.094, 5.093], [1.031, 0.736, 3.145]], "O": [[1.345, 4.292, 11.136], [0.834, 9.875, 5.472], [2.949, 1.088, 9.455], [10.879, 7.528, 3.573], [6.849, 5.477, 10.544], [4.821, 9.066, 1.533], [5.509, 2.135, 3.902], [3.362, 11.134, 0.414], [2.645, 0.406, 3.634], [9.659, 5.764, 1.567], [0.662, 11.031, 8.537], [6.995, 2.067, 6.276], [1.151, 1.394, 1.518], [7.189, 2.228, 0.357], [8.459, 5.453, 7.403], [8.332, 1.542, 8.983], [6.333, 4.551, 5.196], [0.214, 4.841, 3.292], [5.068, 1.124, 1.542], [5.958, 7.049, 5.359], [9.249, 10.528, 9.793], [10.991, 2.854, 7.967], [0.407, 10.047, 11.102], [3.559, 5.734, 6.135], [5.329, 10.414, 3.818], [0.246, 7.111, 10.998], [2.064, 7.236, 4.707], [3.83, 8.692, 5.817], [1.714, 1.325, 6.589], [4.702, 3.444, 11.076], [6.872, 8.532, 10.785], [0.049, 1.771, 4.105], [5.355, 4.747, 7.916], [8.916, 7.257, 9.642], [6.676, 10.505, 6.875], [3.812, 11.141, 6.873], [9.707, 3.48, 5.165], [5.171, 2.019, 8.56], [6.439, 7.377, 8.287], [2.685, 3.697, 8.319], [8.433, 0.155, 4.101], [2.674, 8.425, 10.861], [11.075, 2.027, 10.256], [8.389, 5.752, 3.889], [0.022, 10.427, 2.956], [8.124, 2.764, 3.275], [10.339, 3.45, 1.397], [2.421, 9.187, 8.501], [1.213, 4.308, 5.931], [9.603, 0.751, 1.079], [6.186, 0.167, 9.966], [4.542, 6.339, 0.458], [6.047, 4.429, 2.042], [4.403, 6.677, 3.411], [3.166, 6.312, 8.939], [7.432, 10.731, 1.397], [4.094, 2.929, 6.092], [1.93, 6.436, 2.028], [10.666, 6.909, 6.152], [11.067, 8.247, 8.669], [8.073, 8.935, 3.282], [9.382, 8.79, 1.177], [2.595, 9.135, 2.576], [7.045, 6.949, 2.021], [9.948, 1.08, 6.529], [0.409, 5.645, 8.688]], "Sn": [[0.425, 5.558, 1.158], [1.85, 10.405, 6.999], [9.535, 4.182, 3.138], [3.39, 1.865, 7.602], [6.46, 2.389, 2.192], [7.974, 0.51, 10.894], [0.864, 3.8, 9.322], [9.087, 7.299, 2.685], [5.145, 10.143, 5.713], [0.257, 2.596, 5.965], [10.248, 0.95, 8.579], [8.665, 1.757, 5.102], [6.305, 5.89, 3.592], [6.621, 5.927, 6.933], [9.982, 6.592, 7.955], [6.675, 0.87, 8.054], [10.189, 8.765, 10.505], [6.755, 8.852, 1.513], [1.115, 8.846, 3.842], [3.361, 7.597, 1.388], [9.201, 10.501, 2.524], [0.596, 5.889, 4.948], [3.975, 10.784, 2.359], [1.612, 7.385, 9.422]], "Zr": [[2.072, 10.408, 10.239], [4.638, 1.457, 10.69]]}}, "structure_relaxed_by_dft": {"cubic_cell_side_angstrom": 11.18, "positions_angstrom": {"Ge": [[7.117, 7.083, 9.88], [5.646, 2.942, 5.425], [3.661, 5.135, 7.758], [5.483, 4.91, 0.325], [10.864, 1.914, 0.786], [3.907, 7.112, 5.069], [1.03, 0.736, 3.163]], "O": [[1.338, 4.268, 11.116], [0.823, 9.864, 5.449], [2.935, 1.095, 9.416], [10.851, 7.494, 3.541], [6.865, 5.442, 10.533], [4.773, 9.053, 1.457], [5.62, 1.997, 3.99], [3.358, 11.125, 0.384], [2.642, 0.373, 3.658], [9.628, 5.745, 1.538], [0.654, 10.992, 8.496], [7.012, 2.132, 6.34], [1.164, 1.381, 1.528], [7.067, 2.174, 0.337], [8.451, 5.472, 7.335], [8.321, 1.546, 8.995], [6.309, 4.547, 5.172], [0.222, 4.819, 3.279], [4.974, 1.166, 1.58], [5.944, 7.056, 5.349], [9.22, 10.484, 9.766], [10.96, 2.855, 7.951], [0.402, 10.039, 11.074], [3.531, 5.757, 6.122], [5.321, 10.284, 3.73], [0.267, 7.098, 10.988], [2.066, 7.239, 4.681], [3.826, 8.721, 5.779], [1.709, 1.328, 6.554], [4.632, 3.462, 11.031], [6.938, 8.522, 10.824], [0.039, 1.79, 4.095], [5.353, 4.737, 7.891], [8.914, 7.215, 9.636], [6.692, 10.545, 6.801], [3.83, 11.145, 6.815], [9.666, 3.477, 5.161], [5.159, 2.032, 8.544], [6.422, 7.373, 8.307], [2.673, 3.696, 8.296], [8.426, 0.128, 4.131], [2.657, 8.406, 10.821], [11.062, 2.0, 10.23], [8.368, 5.723, 3.873], [0.007, 10.411, 2.956], [8.125, 2.719, 3.236], [10.3, 3.422, 1.392], [2.427, 9.166, 8.45], [1.233, 4.288, 5.907], [9.558, 0.744, 1.079], [6.163, 0.133, 9.924], [4.579, 6.358, 0.444], [6.007, 4.392, 2.055], [4.402, 6.689, 3.385], [3.161, 6.295, 8.933], [7.387, 10.715, 1.423], [4.069, 2.948, 6.067], [1.964, 6.353, 2.02], [10.684, 6.899, 6.141], [11.042, 8.237, 8.641], [8.035, 8.894, 3.293], [9.395, 8.779, 1.205], [2.552, 9.107, 2.535], [7.015, 6.92, 2.014], [9.908, 1.069, 6.528], [0.396, 5.625, 8.675]], "Sn": [[0.422, 5.537, 1.16], [1.863, 10.395, 6.96], [9.517, 4.156, 3.132], [3.379, 1.873, 7.576], [6.426, 2.364, 2.212], [7.939, 0.478, 10.874], [0.87, 3.785, 9.303], [9.056, 7.27, 2.663], [5.16, 10.157, 5.649], [0.24, 2.599, 5.96], [10.223, 0.941, 8.568], [8.622, 1.751, 5.106], [6.285, 5.871, 3.58], [6.603, 5.942, 6.928], [9.964, 6.594, 7.932], [6.669, 0.888, 8.049], [10.163, 8.74, 10.494], [6.692, 8.838, 1.573], [1.09, 8.829, 3.823], [3.34, 7.566, 1.367], [9.164, 10.468, 2.533], [0.625, 5.871, 4.928], [3.928, 10.741, 2.325], [1.607, 7.377, 9.386]], "Zr": [[2.064, 10.39, 10.189], [4.636, 1.469, 10.674]]}}, "run_times": ["r²SCAN response to a field in our DFT code, 4 runs (99 to 102 atoms): 28 to 32 s each on one H100."]}